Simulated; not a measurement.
{"title": "A matched pair for the selective deposition of Mo: MoCl₅, with MeSH as the inhibitor, on TiN(100) and on Al₂O₃", "precursor": "MoCl₅ [molybdenum pentachloride]", "inhibitor": "MeSH [methanethiol]", "co-reactant": "H₂ [hydrogen]", "series": ["Selective deposition: MoCl₅ [molybdenum pentachloride], after each inhibitor, on two surfaces. The first is bare TiN(100), and the second is amorphous Al₂O₃ with 7.2 OH per nm²"], "method": "Plane-wave PAW DFT, on periodic slabs. Learned potentials quenched any glass and proposed the poses and paths, and r²SCAN+rVV10 refined the lowest, so it gives the structures, bond lengths and charges. The other functionals' energies are single points on those structures, with hybrids only where the slab has a gap. A lower pose or path may exist, and only a few sorts of first reaction were searched. On a layer those were up to three sorts at what is left of the surface, and one attack on the inhibitor.", "known_errors": "Such calculations failed our test of whether they predict a measured selectivity. A kinetic rule, which we fixed beforehand, turned their energies into a call of growth on one surface, on the other, or with no selectivity. It was right for 22 of 50 published cases (44%), where always saying “no selectivity” is right for 25. Of the 25 selective cases it got 6 and had 3 backwards, and it called 9 of the other 25 selective. Where all the functionals agreed it was right for 19 of 38. On 24 further cases it got 11, as does that same guess. This tests the slabs, the energies and that rule together, and says nothing of any one energy's accuracy. The simpler comparisons of rates that are given here weren't tested themselves, and neither they nor the methods' agreement should be read as a forecast of whether or where a film grows. Each surface is one small, ideal patch, which is taken to stay as it is. A rate is that of the most reactive site that was found, however scarce, so a face with few such sites can seem as reactive as one with many. Steps, grain boundaries, dirt, later reactions, the precursor's decomposition in the gas and the growth of nuclei are left out, so a ratio of first steps' rates isn't a film's selectivity. This method's transition states missed our check against measurements: r²SCAN+rVV10 put 18 of 19, mostly of small molecules on silicon and metals, lower against the gas than experiments do, and was off by 0.38 eV on average (76% of their mean size, or 3.7 decades in a rate at 250 °C), and rev-vdW-DF2 by 0.30 eV (59%). A second check judged r²SCAN+rVV10's mean errors by pass marks that we fixed beforehand. Its measurements are mostly of small molecules, and its desorptions mostly of weakly bound ones, near 200 K. The 55 free-energy barriers to desorption from metals were 22% off, mostly too high, which passes, but is no better than guessing one value for all (rev-vdW-DF2 was 30% off, mostly too low, and misses). Without Au and Ag r²SCAN+rVV10's error is 32%, which would miss. The 31 on bare oxides and graphite were 18% off, which passes (rev-vdW-DF2 was 29% off, and misses). The 20 prefactors of desorption were 1.5 decades off, mostly too high, which only just passes, but is no better than guessing one value for all. The 16 free-energy barriers to a first reaction on metals were 26% off, mostly too low, which misses (rev-vdW-DF2 was 26% off, mostly too low, and misses). The 14 free-energy barriers to a layer's decomposition on metals were 51% off, mostly too high, which misses, and is no better than guessing one value for all (rev-vdW-DF2 was 50% off, and misses). The worst was four times too high, in a perfect layer that left its fragments no free site, and 3 more layers gave no value. The 10 chances that a precursor reacts at a collision were 4.2 decades off, too high in 8, which misses, and is no better than guessing one value for all (rev-vdW-DF2 was 4.0 decades off, too high in 8, and misses). About half of those references are our estimates from the dose that saturates a face, whereas the calculation is for its best site. The 12 chances that H₂ or CH₄ reacts at a collision with a metal were 1.6 decades off, too high in 12, which passes (rev-vdW-DF2 was 1.0 decades off, too high in 10, and passes). The 43 full layers' densities were 27% off, which misses. On metals the outcome was right for 42 of 43 molecules that react on heating, and 18 of 27 that leave whole, which misses. Another 5 of its slowest cases hadn't ended. No rate was checked for a precursor of Mo, Ru or Hf, on a native oxide, or for any precursor on a layer. The Al₂O₃ slab isn't in its lowest form. The values here count from the slab as it was prepared, unless they say otherwise.", "definitions": "Energies are electronic ones, in eV, with no zero-point term. A binding energy, a top and a reaction energy count from the surface and the molecule apart, and are negative where they lie lower. A reaction's top is its highest saddle, or what stands in for one, and its products may lie higher still. Its barrier is that top above the whole molecule's bound state, as it's given. No barrier was searched between that state and the gas or a path's start, so the desorption barrier is taken as the binding's size. A reaction's values are those of the site where its path was followed, and its product may lie lower at another. A table of the fastest reaction's rates takes each method's own fastest at each temperature. But on a layer each reaction's way in from the gas was followed too, and gives the top where it's the harder step. A layer's loss counts from the intact layer, with any co-reactant apart. It's that of one of the better-held molecules, so a weaker one may go sooner, and the last ones later. A method that has no value for it is given r²SCAN+rVV10's in the fates. Those and the uptakes are a freshly dosed layer's, before any co-reactant. A star marks what is bound to the surface, and ·H a molecule or ligand that has taken up a hydrogen.", "rates": {"about": "Rates are by transition-state theory, from each named method's energies on r²SCAN+rVV10's structures, with a value for each temperature. The spread is the range of the methods' logarithms. rev-vdW-DF2 and optB88-vdW are close kin, so their agreement shows little. Gases are ideal, with their translation, rigid rotation, symmetry number and spin. Calculated vibrations are r²SCAN+rVV10's harmonic ones, of the whole molecule and of the surface's light atoms that it engages. A small imaginary one counts as real, and any under 50 cm⁻¹ is raised to that. Vibrations from the clean face are r²SCAN+rVV10's harmonic ones for the same sort of state without the inhibitor, so they leave out any entropy that crowding takes. Estimated vibrations come from a rule of ours, which turns a gas's rigid motions into soft vibrations and is fitted to calculated ones, so their prefactors are only typical ones. On 919 calculated states, most of them outside that fit, it misses the free energy's thermal part by 12% on average (about 13-fold in a rate at 280 °C), and by far more with bulky ligands, so it's shifted to match a like calculated state where there is one. Every site is taken to cover 0.2 nm², to match the calculated one, to ignore its neighbours and to trap each molecule that strikes it while it's empty. Desorption follows from that by detailed balance. “At once” marks a constant over kT/h, about 10¹³ s⁻¹, where this theory fails and no spread is given. A reaction's rate is how fast an unreacted site is converted for good, if that were its only reaction. A product can fall back until its by-product leaves, or until a further step uses it up, which is assumed to take a second. Only the time that a site spends unreacted is counted, unless a reaction's note says otherwise, so a rate can exceed that step's. A layer's group that leaves as a molecule counts as lost only once it's in the gas. An H atom that splits off an arriving molecule on a metal is assumed not to return. The rate includes the wait for a molecule, so it can't exceed the collisions, and methods that all reach that limit may still differ on the barrier. Tunnelling, other conformers and a weakly bound molecule's free gliding are left out, so the spread isn't the whole error. These are single steps on an ideal face, and not rates of growth.", "celsius": [250, 400, 550], "pressures_Pa": {"inhibitor": 100, "co-reactant": 100}}, "surfaces": {"TiN(100)": {"is": "bare TiN(100)", "work_function_eV": {"r²SCAN+rVV10": 2.79}}, "Al₂O₃": {"is": "amorphous Al₂O₃ with 7.2 OH per nm²", "note": "This is one patch of 1.1 nm² of one glass, whose sites differ from each other and from other patches'.", "its_form_here": "These are the values of another form of the surface, 0.15 eV below the prepared one in r²SCAN+rVV10, to which it relaxed once a molecule was taken off.", "slab's_band_edges_from_the_vacuum_eV": {"r²SCAN+rVV10": {"highest_filled": -6.02, "lowest_empty": -1.62}, "HSE06-D3(BJ)": {"highest_filled": -6.81, "lowest_empty": -1.44}}}}, "precursor_on_the_clean_surfaces": {"TiN(100)": {"whole_molecule": {"held_by": "4 bonds between its Cl and the face's Ti and 1 bond between its Mo and the face's N", "shortest_distances_Å": {"its Cl to the face's Ti": 2.42, "its Mo to the face's N": 2.23}, "its_most_stretched_bond": "Mo–Cl, by 10%", "bader_charge_of_the_bound_molecule_e": -1.43, "binding_energy_eV": {"r²SCAN+rVV10": -6.57, "rev-vdW-DF2": -5.69, "optB88-vdW": -5.89, "spread": "0.88 eV (13%)"}, "vibrations": "calculated", "desorption": {"log10_prefactor_per_second_at_400_C": 18.9, "log10_rate_constant_per_second": {"r²SCAN+rVV10": [-43.1, -29.3, -20.5], "rev-vdW-DF2": [-34.6, -22.7, -15.1], "optB88-vdW": [-36.6, -24.2, -16.4], "spread": [8.5, 6.6]}}}, "fastest_reaction_by_r²SCAN+rVV10_at_400_C": {"equation": "MoCl₅ → MoCl₄* + Cl*", "doubts": ["Some of these results are doubtful; see the notes after them."], "sort": "scission of its Mo–Cl bond", "lengths_at_its_top_Å": {"Mo–Cl, parting": 3.46}, "bader_charge_of_the_gas's_atoms_at_its_end_e": -1.78, "reaction_energy_eV": {"r²SCAN+rVV10": -6.79, "rev-vdW-DF2": -5.97, "optB88-vdW": -6.19, "spread": "0.82 eV (12%)"}, "vibrations": "calculated", "log10_prefactor_per_second_at_400_C": 12.8, "notes_on_the_results": {"doubts": ["By r²SCAN+rVV10 at 400 °C its product mostly falls back, so its rate rests on the assumed further step, and would be higher if that is quicker."]}}}}, "inhibitor_on_the_clean_surfaces": {"TiN(100)": {"whole_molecule": {"held_by": "1 bond between its S and the face's Ti", "shortest_distances_Å": {"its S to the face's Ti": 2.66}, "bader_charge_of_the_bound_molecule_e": -0.01, "binding_energy_eV": {"r²SCAN+rVV10": -0.8, "rev-vdW-DF2": -0.72, "optB88-vdW": -0.78, "spread": "0.08 eV (10%)"}, "vibrations": "calculated", "desorption": {"log10_prefactor_per_second_at_400_C": 15.8, "log10_rate_constant_per_second": {"r²SCAN+rVV10": [9.4, 10.8, 11.7], "rev-vdW-DF2": [10.2, 11.5, 12.2], "optB88-vdW": [9.6, 11.0, 11.9], "spread": [0.8, 0.7, 0.5]}}}, "fastest_reaction_by_r²SCAN+rVV10_at_400_C": {"equation": "MeSH → SMe* + H*, by S–H scission, with the H going to the face's N", "doubts": ["Some of these results are doubtful; see the notes after them."], "sort": "scission of its S–H bond at the face's N", "lengths_at_its_top_Å": {"S–H, parting": 1.54, "H–N, forming": 1.44}, "bader_charge_of_the_gas's_atoms_at_its_end_e": -0.24, "reaction_energy_eV": {"r²SCAN+rVV10": -0.79, "rev-vdW-DF2": -0.6, "optB88-vdW": -0.66, "spread": "0.19 eV (24%)"}, "vibrations": "calculated and estimated", "log10_prefactor_per_second_at_400_C": 12.6, "notes_on_the_results": {"doubts": ["By r²SCAN+rVV10 at 400 °C its H could return within a second, so its rate holds only if that H is carried off."]}}, "other_reactions": [{"equation": "MeSH → SMe* + H*, by S–H scission, on the face's metal atoms", "r²SCAN+rVV10": {"reaction_energy_eV": -1.21}}, {"equation": "MeSH → CH₃S* + H*, by C–H scission, with the H going to the face's N", "r²SCAN+rVV10": {"reaction_energy_eV": 0.17}, "notes_on_the_results": {"doubts": ["At 400 °C its product mostly falls back."]}}]}}, "inhibitor_layers": {"TiN(100)": {"form": "a layer of CH₃S from MeSH, held by S–Ti bonds (MeSH → CH₃S* + ½ H₂)", "doubts": ["Some of these results are doubtful; see the notes after them."], "molecules_in_the_cell": 11, "molecules_per_nm2": 6.2, "height_Å": 4.0, "bonds_to_the_face": {"S–Ti": {"mean_Å": 2.56}}, "share_of_the_face_hidden_from_above": 0.94, "widest_opening_from_above_Å": 0.9, "widest_opening_with_one_missing_Å": 1.4, "energy_of_adding_the_first_eV": {"r²SCAN+rVV10": -1.33, "rev-vdW-DF2": -1.16, "optB88-vdW": -1.25, "spread": "0.17 eV (13%)"}, "loss_by_heat": {"equation": "CH₃S* → CH₃* + S*", "doubts": ["Some of these results are doubtful; see the notes after them."], "reaction_energy_eV": {"r²SCAN+rVV10": 0.93, "rev-vdW-DF2": 1.14, "optB88-vdW": 1.03, "spread": "0.21 eV (23%)"}, "vibrations": "calculated and estimated", "log10_rate_of_crossing_its_top_per_molecule_per_second": {"r²SCAN+rVV10": [-0.7, 1.7], "rev-vdW-DF2": [-0.5], "optB88-vdW": [-3.8, -0.2, 2.2]}, "notes_on_the_results": {"doubts": ["By r²SCAN+rVV10 at 400 °C its product mostly falls back, so its rate of crossing is an upper limit on its decomposing by this path.", "In CH₃S* → CH₃* + S* nothing was followed to the gas. Its products lie where the path ended, which may be far above their lowest places. So the molecule may decompose nearly as fast as it crosses that top."]}}, "loss_by_H₂": {"equation": "CH₃S* + H₂ → MeSH + H*", "doubts": ["Some of these results are doubtful; see the notes after them."], "reaction_energy_with_the_by_product_in_the_gas_eV": {"r²SCAN+rVV10": 1.5, "rev-vdW-DF2": 1.53, "optB88-vdW": 1.6, "spread": "0.10 eV (7%)"}, "vibrations": "calculated", "log10_rate_per_molecule_per_second": {"r²SCAN+rVV10": [-6.2, -3.1, -1.5], "rev-vdW-DF2": [-6.4, -3.4, -1.8], "optB88-vdW": [-7.0, -3.8, -2.0], "spread": [0.8, 0.7, 0.5]}, "notes_on_the_results": {"doubts": ["The layer is crowded, in that its weakest molecule gains 0.7 eV less than a lone one in r²SCAN+rVV10. Any one molecule's loss can relieve that, so a fast loss may only thin the layer."]}}, "notes_on_the_results": {"doubts": ["The program warned of the cell with 1 molecule (density in vacuum).", "The program warned of the cell with 2 molecules (density in vacuum).", "The program warned of the cell with 4 molecules (density in vacuum).", "The program warned of the cell with 5 molecules (density in vacuum).", "The program warned of the cell with 6 molecules (density in vacuum).", "The program warned of the cell with 7 molecules (density in vacuum).", "The program warned of the cell with 9 molecules (density in vacuum).", "The program warned of the cell with 10 molecules (density in vacuum).", "The program warned of the cell with 11 molecules (density in vacuum).", "The program warned of the cell with 12 molecules (density in vacuum).", "The program warned of the layer with a hole (density in vacuum)."]}}, "Al₂O₃": {"form": "a layer of CH₃S from MeSH, held by S–Al bonds, in place of some of the face's OH (MeSH + OH* → CH₃S* + H₂O)", "molecules_in_the_cell": 5, "bonds_to_the_face": {"S–Al": {"for_each_molecule": 1.4, "mean_Å": 2.33}}, "share_of_the_face_hidden_from_above": 0.74, "widest_opening_from_above_Å": 3.0, "face's_protons_left_in_the_cell": {"O–H": 3}, "energy_of_adding_the_first_eV": {"r²SCAN+rVV10": 0.22, "rev-vdW-DF2": 0.21, "optB88-vdW": 0.2, "HSE06-D3(BJ)": 0.06, "ωB97M-V": 0.2, "spread": "0.16 eV (73%)"}, "loss_by_heat": {"equation": "CH₃S* + H* → MeSH", "doubts": ["Some of these results are doubtful; see the notes after them."], "reaction_energy_with_the_by_product_in_the_gas_eV": {"r²SCAN+rVV10": 1.87, "rev-vdW-DF2": 1.85, "optB88-vdW": 1.95, "HSE06-D3(BJ)": 1.89, "ωB97M-V": 1.89, "spread": "0.10 eV (5%)"}, "vibrations": "calculated and estimated", "log10_rate_per_molecule_per_second": {"r²SCAN+rVV10": [0.5, 4.1, 6.3], "rev-vdW-DF2": [0.7, 4.2, 6.4], "optB88-vdW": [-0.3, 3.5, 5.8], "HSE06-D3(BJ)": [0.3, 3.9, 6.2], "ωB97M-V": [0.3, 3.9, 6.1], "spread": [1.0, 0.7, 0.6]}, "notes_on_the_results": {"doubts": ["Its top has no imaginary vibration among the atoms that were moved, so it's very flat, or needs more of the face to move."]}}, "loss_by_H₂": {"equation": "CH₃S* + H₂ → MeSH + H*", "reaction_energy_with_the_by_product_in_the_gas_eV": {"r²SCAN+rVV10": 1.27, "rev-vdW-DF2": 1.18, "optB88-vdW": 1.26, "HSE06-D3(BJ)": 1.29, "ωB97M-V": 1.2, "spread": "0.11 eV (9%)"}, "vibrations": "calculated", "log10_rate_per_molecule_per_second": {"r²SCAN+rVV10": [-10.8, -7.6], "rev-vdW-DF2": [-10.6, -7.5], "optB88-vdW": [-11.1, -7.8, -5.8], "HSE06-D3(BJ)": [-10.9, -7.6, -5.6], "ωB97M-V": [-13.0, -9.3, -7.0]}}, "notes_on_the_results": {"doubts": ["At 200 °C, with the inhibitor at 100 Pa and what it gives off at 0.1 Pa, this layer's free energy is about 0.8 eV a cell above that of the clean face, by r²SCAN+rVV10 and a lone molecule's thermal terms. So it would fill only with more of the inhibitor, or less of that gas."]}}}, "precursor_on_a_full_layer": {"TiN(100)": {"note": "These take the layer as given, though r²SCAN+rVV10 doesn't show it to stay at 550 °C.", "cell": "1.78 nm², with 215 atoms in the slab and its layer, 2×2 k-points and a cutoff of 510 eV", "doubts": ["Some of these results are doubtful; see the notes after them."], "whole_molecule": {"held_by": "the charge that it has traded with the surface, with no bond or hydrogen bond, going by distances", "shortest_distances_Å": {"its Mo to an inhibitor's H": 2.84}, "height_of_its_Mo_above_the_undisturbed_layer's_highest_heavy_atom_Å": 2.3, "bader_charge_of_the_bound_molecule_e": -0.78, "binding_energy_eV": {"r²SCAN+rVV10": -1.57, "rev-vdW-DF2": -1.14, "optB88-vdW": -1.39, "spread": "0.43 eV (27%)"}, "vibrations": "estimated", "desorption": {"log10_prefactor_per_second_at_400_C": 16.8, "log10_rate_constant_per_second": {"r²SCAN+rVV10": [3.1, 6.2, 8.1], "rev-vdW-DF2": [7.2, 9.4, 10.7], "optB88-vdW": [7.5, 9.2]}}}, "notes_on_the_results": {"doubts": ["The whole precursor binds more strongly once it has entered between the inhibitors, which is listed as a reaction.", "The bound precursor is partly or wholly an ion, with no bond to the face or the layer. Such ions repel, so this binding holds only for about one to a cell, and doesn't show that they would fill the sites. No hybrid checked that transfer of charge, which semilocal functionals tend to overstate."]}}, "Al₂O₃": {"note": "These take the layer as given, though r²SCAN+rVV10 doesn't show it to stay at 250 or 400 or 550 °C.", "cell": "1.11 nm², with 126 atoms in the slab and its layer, 1×1 k-points and a cutoff of 540 eV", "whole_molecule": {"held_by": "bonding of its Mo to an inhibitor's S, bonding of its Cl to the face's Al and hydrogen bonding of its Cl to the face's H", "shortest_distances_Å": {"its Cl to the face's H": 2.14, "its Cl to the face's Al": 2.43, "its Mo to an inhibitor's S": 2.41}, "height_of_its_Mo_above_the_undisturbed_layer's_highest_heavy_atom_Å": 0.3, "bader_charge_of_the_bound_molecule_e": -0.66, "binding_energy_eV": {"r²SCAN+rVV10": -1.53, "rev-vdW-DF2": -1.42, "optB88-vdW": -1.64, "HSE06-D3(BJ)": -1.67, "spread": "0.25 eV (16%)"}, "vibrations": "estimated", "desorption": {"log10_prefactor_per_second_at_400_C": 17.4, "log10_rate_constant_per_second": {"r²SCAN+rVV10": [4.0, 7.0, 8.9], "rev-vdW-DF2": [5.1, 7.9, 9.6], "optB88-vdW": [3.0, 6.2, 8.2], "HSE06-D3(BJ)": [5.9, 8.0]}}}, "other_reactions": [{"equation": "O–H* + MoCl₅ → O–MoCl₄* + HCl", "doubts": ["Some of these results are doubtful; see the notes after them."], "r²SCAN+rVV10": {"reaction_energy_with_the_by_product_in_the_gas_eV": -0.42}, "notes_on_the_results": {"doubts": ["Other bonds changed too, or an inhibitor was pushed up, and the energies include that."]}}]}}, "precursor_on_a_layer_with_one_molecule_missing": {"TiN(100)": {"note": "These take the layer as given, though r²SCAN+rVV10 doesn't show it to stay at 550 °C.", "cell": "1.78 nm², with 210 atoms in the slab and its layer, 2×2 k-points and a cutoff of 510 eV", "doubts": ["Some of these results are doubtful; see the notes after them."], "whole_molecule": {"held_by": "the charge that it has traded with the surface, with no bond or hydrogen bond, going by distances", "shortest_distances_Å": {"its Cl to an inhibitor's H": 2.64}, "height_of_its_Mo_above_the_undisturbed_layer's_highest_heavy_atom_Å": 3.1, "bader_charge_of_the_bound_molecule_e": -0.75, "binding_energy_eV": {"r²SCAN+rVV10": -1.52, "rev-vdW-DF2": -1.13, "optB88-vdW": -1.36, "spread": "0.39 eV (26%)"}, "vibrations": "estimated", "desorption": {"log10_prefactor_per_second_at_400_C": 16.8, "log10_rate_constant_per_second": {"r²SCAN+rVV10": [3.6, 6.6, 8.4], "rev-vdW-DF2": [7.3, 9.5, 10.8], "optB88-vdW": [5.1, 7.8, 9.4], "spread": [3.7, 2.9, 2.4]}}}, "notes_on_the_results": {"doubts": ["The whole precursor binds more strongly once it has entered between the inhibitors, which is listed as a reaction.", "The bound precursor is partly or wholly an ion, with no bond to the face or the layer. Such ions repel, so this binding holds only for about one to a cell, and doesn't show that they would fill the sites. No hybrid checked that transfer of charge, which semilocal functionals tend to overstate."]}}, "Al₂O₃": {"note": "These take the layer as given, though r²SCAN+rVV10 doesn't show it to stay at 250 or 400 or 550 °C.", "cell": "1.11 nm², with 123 atoms in the slab and its layer, 1×1 k-points and a cutoff of 540 eV", "doubts": ["Some of these results are doubtful; see the notes after them."], "not_searched": ["The products of scission of its Mo–Cl bond didn't keep their bonds as DFT relaxed them."], "whole_molecule": {"held_by": "bonding of its Mo to an inhibitor's S and hydrogen bonding of its Cl to the face's H", "shortest_distances_Å": {"its Cl to the face's H": 2.07, "its Mo to an inhibitor's S": 2.43}, "height_of_its_Mo_above_the_undisturbed_layer's_highest_heavy_atom_Å": 0.1, "bader_charge_of_the_bound_molecule_e": -0.41, "binding_energy_eV": {"r²SCAN+rVV10": -1.69, "rev-vdW-DF2": -1.53, "optB88-vdW": -1.75, "HSE06-D3(BJ)": -1.95, "spread": "0.42 eV (25%)"}, "vibrations": "estimated", "desorption": {"log10_prefactor_per_second_at_400_C": 17.7, "log10_rate_constant_per_second": {"r²SCAN+rVV10": [7.7], "rev-vdW-DF2": [3.4, 6.6, 8.6], "optB88-vdW": [1.3, 4.9, 7.3], "HSE06-D3(BJ)": [-0.6, 3.5, 6.1]}}}, "fastest_reaction_by_r²SCAN+rVV10_at_400_C": {"equation": "[CH₃S]* + MoCl₅ → Cl* + [CH₃S]MoCl₄, where the inhibitor's group is in square brackets", "doubts": ["Some of these results are doubtful; see the notes after them."], "sort": "an attack at the S that anchors the inhibitor, with a ligand going to the face's Al", "lengths_at_its_top_Å": {"Mo–Cl, parting": 2.53, "Mo–S, forming": 2.38, "Cl–Al, forming": 2.79}, "reaction_energy_with_the_by_product_in_the_gas_eV": {"r²SCAN+rVV10": -0.98, "rev-vdW-DF2": -0.9, "optB88-vdW": -0.86, "HSE06-D3(BJ)": -0.94, "spread": "0.12 eV (12%)"}, "desorption_barrier_of_the_by_product_eV": {"r²SCAN+rVV10": 0.77, "rev-vdW-DF2": 0.7, "optB88-vdW": 0.95, "HSE06-D3(BJ)": 1.02, "spread": "0.32 eV (42%)"}, "vibrations": "estimated", "log10_prefactor_per_second_at_400_C": 13.2, "notes_on_the_results": {"doubts": ["Its saddle is so flat that the precursor's and the reacting atoms' vibrations show no unstable mode, so it may be only a shoulder.", "Other bonds changed too, or an inhibitor was pushed up, and the energies include that."]}}, "other_reactions": [{"equation": "O–H* + MoCl₅ → O–MoCl₄* + HCl", "doubts": ["Some of these results are doubtful; see the notes after them."], "r²SCAN+rVV10": {"reaction_energy_with_the_by_product_in_the_gas_eV": -0.4}, "notes_on_the_results": {"doubts": ["Its saddle wasn't followed down to the reactants and the products.", "In DFT its products didn't keep the equation's bonds while they lay together on the surface, so only their energy apart is given.", "Other bonds changed too, or an inhibitor was pushed up, and the energies include that."]}}], "notes_on_the_results": {"doubts": ["Other bonds changed too, or an inhibitor was pushed up, and the energies include that."]}}}, "comparison": {"about": "These are calculated steps on ideal slabs, and no forecast of whether or where a film grows, even where the methods agree. A rule that we built on such steps called 22 of 50 published cases of selective deposition rightly (44%), where always saying “no selectivity” gets 25. What follows comes from the same states as the rates above. The precursor's uptake is how often an empty site gains it for at least a second. Where the bound molecule stays that long, every collision is assumed to count, less any that a calculated saddle before that state turns back. Otherwise it's the collisions times the chance of its likeliest reaction that leaves its central atom there. It has a range where a product can fall back or carry that atom off, or where the whole molecule, if it ignored its neighbours, would fill most sites but leaves within a second, as the further step that uses that state up takes a second or no time. Where r²SCAN+rVV10 has a by-product leave within that second, its calculated exit is the further step, and gives no range. By our own criterion the inhibitor stays where a lone molecule takes the layer's form within 100 s at 100 Pa, and then can't return to the gas within a second. A form that loses an H to a metal, or an acidic one to a bare metallic nitride's N or a metal's adsorbed O (whose hop to the metal is assumed), stays instead unless it's over 0.2 eV uphill in free energy, with that H adsorbed or gone as H₂ at 0.1 Pa, and always where we lack the H's energy. The layer is then taken to be complete, unless heat removes one of its molecules, or takes one over the top of a scission on a metal (other than a β hydrogen's), within a second, which may only thin it, and the precursor then has no rate. Nor has it where a form that wouldn't last crosses such a top, or loses one of two fragments other than H, sooner than it returns to the gas. Otherwise, where no form stays the surface is taken to be clean, though a few molecules may still break there, and where only another form does, whose layer wasn't calculated, the precursor has no rate. A layer is full by our own cut-off on what a further molecule gains, and a missing molecule's site is as it was before the inhibitor came. Further bonds, cross-links and reactions of a molecule's leftover ligands are left out, and only a few sorts of loss were searched. A form that has given off a by-product is assumed not to return, though on a hydroxylated oxide it might, by taking a neighbouring OH's proton.", "the_inhibitor's_fate": {"TiN(100)": {"r²SCAN+rVV10": ["stays", "stays but may not fill its layer", "thins or decomposes"], "rev-vdW-DF2": ["stays but may not fill its layer", "stays but may not fill its layer", "thins or decomposes"], "optB88-vdW": ["stays", "stays but may not fill its layer", "thins or decomposes"]}, "Al₂O₃": {"r²SCAN+rVV10": ["thins or decomposes", "thins or decomposes", "thins or decomposes"], "optB88-vdW": ["reacts too slowly to stay", "reacts too slowly to stay", "thins or decomposes"], "HSE06-D3(BJ)": ["thins or decomposes", "thins or decomposes", "thins or decomposes"], "ωB97M-V": ["reacts too slowly to stay", "thins or decomposes", "thins or decomposes"]}}, "log10_of_the_precursor's_uptake_on_TiN(100)_over_that_on_Al₂O₃": {"without the inhibitor": {"r²SCAN+rVV10": [0.0, 0.0, 0.0], "rev-vdW-DF2": [0.0, 0.0, 0.0], "optB88-vdW": [0.0, 0.0, 0.0], "spread": [0.0, 0.0, 0.0]}}, "at_400_C": {"the inhibitor": "By r²SCAN+rVV10, on TiN(100) the inhibitor stays but may not fill its layer, and on Al₂O₃ it thins or decomposes. On TiN(100) the layer's form lasts only if the H that it loses is carried off. On TiN(100) heat breaks up a better-held molecule of the layer in very roughly 10^1 s (CH₃S* → CH₃* + S*, +0.9 eV), though its fragments may rejoin. What that leaves can differ from the calculated gap. On TiN(100) the full layer's free energy is about 0.2 eV a cell above that of 10 of its 11 molecules, with its by-product at 0.1 Pa, so it may not fill. On Al₂O₃ heat removes a better-held molecule of the layer in very roughly 10^-4 s (CH₃S* + H* → MeSH, +1.9 eV). What that leaves can differ from the calculated gap. By rev-vdW-DF2 and optB88-vdW, on Al₂O₃ it reacts too slowly to stay.", "without the inhibitor": "By r²SCAN+rVV10, on TiN(100) the precursor binds by 6.6 eV and stays, and is assumed to be taken up at every collision, which is an upper limit, as any barrier on its way in is left out. On Al₂O₃ the precursor is taken up by reacting (O–H* + MoCl₅ → O–MoCl₄* + HCl), at about 10^4 s⁻¹. On Al₂O₃ part of that reaction's way has no calculated top, so the rate may be too high. Its calculated uptake is within tenfold on the two by all 3 methods. It's over 1 s⁻¹ on both by all 3 methods."}}, "run_times": {"about": "Measured hours of all the calculations that this pair draws on, most of which other records share. A card is a GPU.", "programs": ["dft", "dft", "PET-MAD-S 1.6.0", "dft-python", "simple-dftd3 1.7"], "r²SCAN+rVV10": {"core_hours": 1546.04}, "rev-vdW-DF2": {"core_hours": 219.68}, "optB88-vdW": {"core_hours": 212.33}, "HSE06-D3(BJ)": {"core_hours": 64.98, "card_hours": 0.09}, "ωB97M-V": {"core_hours": 66.5, "card_hours": 0.05}, "searches, and other runs": {"core_hours": 753.75, "card_hours": 0.34}}}